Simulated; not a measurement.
{"formula": "Ca2Pt6Sb", "space_group": "C2/m", "property": "plasma frequency and Fermi velocity", "method": {"name": "r²SCAN", "program": "The DFT code and BoltzTraP2 26.3.1", "known_error": "In our tests on 28 metals, its plasma frequencies missed the measured ones by 13% in the median and were mostly too high, most of all in the magnets Fe and FeSn, at 1.7 and 2.6 times the measured."}, "notes": ["BoltzTraP2 interpolated the bands from 884 irreducible k-points. The sums over the Fermi surface are at 300 K, without spin–orbit coupling. The plasma frequency is Drude's, unscreened. All electrons are taken to have one mean free path λ, which isn't calculated. Correlations that make electrons heavier are left out."], "values": {"plasma_frequency_eV": 3.78, "rms_fermi_velocity_1e5_m_per_s": 4.63, "resistivity_times_mean_free_path_1e-16_ohm_m2": 16.9, "lowest_plasma_frequency_eV": 3.43, "highest_plasma_frequency_eV": 4.33, "resistivity_times_mean_free_path_along_best_axis_1e-16_ohm_m2": 12.9, "resistivity_times_mean_free_path_along_worst_axis_1e-16_ohm_m2": 20.1}, "structure": {"cell": {"a": 9.724, "b": 5.634, "c": 6.426, "beta": 103.63}, "sites": [["Ca", "4i", 0.3577, 0, 0.1469], ["Pt", "4i", 0.1172, 0, 0.6781], ["Pt", "8j", 0.1405, 0.2604, 0.3184], ["Sb", "2a", 0, 0, 0]], "relaxed_in": "r²SCAN", "starting_structure": "a calculated one from the Alexandria database"}, "ground_state": {"method": "r²SCAN", "program": "dft", "energy_above_hull_meV_per_atom": 46, "magnetic_order": "none"}, "notes_on_the_results": {"notes": ["The plasma frequency is 4.33 eV at 16° from the normal to the bc plane, 3.52 at 16° from c and 3.43 along b, with a root mean square of 3.78. On their own k-mesh, these sums have 0.48 states per eV and atom at the Fermi level.", "The resistivity times λ is 12.9 × 10⁻¹⁶ Ω m² along [101], 19.7 at 23° from [10−1] and 20.1 along b, with a harmonic mean of 16.9."]}, "run_times": {"this_property": ["r²SCAN single point with band energies, 5 runs (9 atoms, 288 k-points): from 13 s (bands at 140 k-points) to 25 s (bands at 884 k-points) on 16 vCPUs (AMD EPYC), summing to 99 s.", "BoltzTraP2, band interpolation and Boltzmann transport, 3 runs (9 atoms, 5 bands): from 4 s (140 irreducible k-points) to 8 s (884 irreducible k-points) on 4 vCPUs (AMD EPYC), summing to 16 s.", "Together these used 27 vCPU-minutes."]}}